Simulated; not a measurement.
{"formula": "Tl2Au2ThTe4", "space_group": "C2/m", "property": "spin–orbit splittings at the band edges", "method": {"name": "r²SCAN with spin–orbit coupling", "program": "dft", "known_error": "In our tests on 11 semiconductors with no atom heavier than tellurium, r²SCAN's split-off energies were typically 5% under the measured ones (in Carrier and Wei, arXiv:cond-mat/0403409), while its gaps are usually too narrow, and its spin splittings have had only one test against measurement (Sakano et al., arXiv:1205.3005)."}, "notes": ["The bands, and so the gap, were made self-consistent with spin–orbit coupling, with no atom moved.", "The crystal has an inversion, which with time reversal keeps every level twofold, so no band's spins are split.", "Coordinates of k are in the reciprocal axes of the conventional cell.", "The remaining notes are on the crystal's structure and ground state.", "Without spin–orbit coupling, a narrow gap in r²SCAN+rVV10 of a compound of Sb, Te, Hg or Tl can be too wide as well as too narrow.", "With spin–orbit coupling a gap in r²SCAN+rVV10 is usually too narrow, so it needn't be nearer the real one than the gap without."], "structure": {"cell": {"a": 15.704, "b": 4.42, "c": 8.512, "beta": 109.84}, "sites": [["Tl", "4i", 0.1342, 0, 0.5778], ["Au", "4i", 0.3221, 0, 0.9979], ["Th", "2a", 0, 0, 0], ["Te", "4i", 0.2061, 0, 0.2172], ["Te", "4i", 0.4852, 0, 0.2531]], "relaxed_in": "r²SCAN+rVV10", "starting_structure": "a calculated one from the Alexandria database"}, "values": {"r²SCAN_gap_without_the_coupling_eV": 0.74, "r²SCAN_gap_with_the_coupling_eV": 0.6, "valence_top_at": "Γ", "conduction_bottom_at": "near k = (0.02, 0.36, −0.01)", "valence_spin_splitting_meV": 0, "valence_spin_splitting_coefficient_α_eV_Å": 0, "conduction_spin_splitting_meV": 0, "conduction_spin_splitting_coefficient_α_eV_Å": 0}, "ground_state": {"method": "r²SCAN+rVV10", "program": "dft", "energy_above_hull_meV_per_atom": 36, "magnetic_order": "none"}, "notes_on_the_results": {"notes": ["Without the coupling, neither edge is a threefold level that lies clear of the other bands, so no split-off energy is given."]}, "run_times": {"this_property": ["r²SCAN single point, 2 runs (9 atoms): 8 s (36 k-points) and 29 s (144 k-points) on 4 vCPUs (Intel Xeon).", "r²SCAN single point with band energies (9 atoms, 96 k-points, bands at 141 k-points): 17 s on 16 vCPUs (Intel Xeon).", "r²SCAN single point with band energies (9 atoms, 96 k-points, bands at 13 k-points): 19 s on 4 vCPUs (Intel Xeon).", "r²SCAN+SOC single point with band energies (9 atoms, 60 k-points, with a search for the band edges over many further k-points): 52 s on 16 vCPUs (AMD EPYC).", "Together these used 22 vCPU-minutes."]}}